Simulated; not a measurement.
{"formula": "Rb3Tl2I5", "space_group": "C2/m", "property": "point defect", "of": {"defect": "interstitial Rb"}, "method": {"name": "HSE06 supercell at one k-point, with the atoms held where r²SCAN+rVV10 left them after a search in PBEsol, and corrected for its size", "program": "VASP 6.6.1, with our DFT code for the band gap and the permittivities, and pydefect 0.10.1 for the correction"}, "notes": ["Charges from +1 to −1 were calculated, in a supercell of 50 atoms whose images lie 12.4 Å apart. There, at one mean-value k-point, away from Γ, VASP relaxed 19 defect structures with PBEsol, and then, with r²SCAN+rVV10, the best at each charge that the defect held. A relaxation stops, often at its first step in the second functional, once it is predicted to gain under 4 meV more in the first or 8 meV in the second, and that gain is counted. One that runs out of steps may have up to 50 meV left. The size correction (after Kumagai and Oba) uses a static permittivity of 6.9 to 8.9 by axis.", "In such a compound of Tl, HSE06's gap may be too wide as well as too narrow, and the levels' depths err with it.", "The remaining notes are on the crystal's structure and ground state.", "Without spin–orbit coupling, the gap in r²SCAN+rVV10 of a halide of Tl or Pb is typically about 10% too narrow.", "With spin–orbit coupling a gap in r²SCAN+rVV10 is usually too narrow, so it needn't be nearer the real one than the gap without."], "caution": "Some of these results are doubtful; see the notes after them.", "structure": {"cell": {"a": 16.777, "b": 5.072, "c": 12.377, "beta": 119.38}, "sites": [["Rb", "2a", 0, 0, 0], ["Rb", "4i", 0.2038, 0, 0.7958], ["Tl", "4i", 0.4021, 0, 0.5961], ["I", "2c", 0, 0, 0.5], ["I", "4i", 0.1962, 0, 0.3111], ["I", "4i", 0.402, 0, 0.1075]], "relaxed_in": "r²SCAN+rVV10", "starting_structure": "a calculated one from the Alexandria database"}, "values": {"host_band_gap_eV": 3.81, "stable_charges": [1, 0], "further_charges_may_be_stable": true, "transition_levels": [{"charges": "+1/0", "above_valence_band_eV": 2.43, "below_conduction_band_eV": 1.37}]}, "ground_state": {"method": "r²SCAN+rVV10", "program": "our DFT code", "energy_above_hull_meV_per_atom": 13, "magnetic_order": "none"}, "notes_on_the_results": {"notes": ["VASP then ran HSE06 on five of the defect's structures and on the perfect cell, with the atoms held. Those are the states that were stable in r²SCAN or might become so, and the hybrid hasn't tested any other charge. The valence-band top is the perfect cell's highest level, moved by r²SCAN's step from its k-point to the true top, and the gap of 3.8 eV is HSE06's by our DFT code. These values leave out spin–orbit coupling, which narrows the ground state's gap by 0.44 eV.", "The study in r²SCAN has these doubts. A charge more negative than 0 would be unusual for this defect, and isn't counted. Whether a charge more negative than 0 is stable isn't known, since that turns on an energy that this method can't give. The hybrid ran only on its structures, so a level beside a charge of −1 isn't settled here either.", "As the Fermi level rises through the gap, the defect's charge seems to go from +1 to 0, then −1. (+1/0) lies 2.43 eV above the valence-band top and 1.37 eV below the conduction-band bottom. (0/−1) isn't settled, and came out 3.19 eV above the valence-band top and 0.61 eV below the conduction-band bottom.", "At a charge of +1, it has 6 I at 3.51 to 3.85 Å and 1 Tl at 3.56 Å, and one Tl atom has moved 3.3 Å away from it. At a charge of 0, with one unpaired electron and 70% of the atoms' spin on two Tl, it has 6 I at 3.58 to 3.68 Å and 1 Tl at 3.96 Å, and one Tl atom has moved 4.0 Å away from it. At a charge of −1, it has 6 I at 3.61 to 3.74 Å and 1 Tl at 3.82 Å, and one Tl atom has moved 3.9 Å away from it.", "At a charge of −1 the defect has more electrons than its kind usually holds. The extra electrons may be trapped on the host's atoms beside it, and no run shows whether they would be lower if trapped far away. At charges of +1 and −1, seven of the structures began with this Rb exchanged with a nearby Tl, or in a further void, between cations. Low-lying results were relaxed at neighbouring charges too. The promising ones were relaxed with r²SCAN+rVV10 too, and were to count only where they lay over 0.05 eV below the best other structure. In VASP's runs with r²SCAN+rVV10, those led to a lower structure than the rest of the search did, by 0.41 eV at +1 and 0.31 eV at −1. At +1 and −1 the hybrid was run both on the best of those structures and on the best other one, and took the lower by its own energies. At +1 and −1 this Rb has taken the place of one Tl, and lies 0.10 to 0.30 Å from that site. So the defect is there really Rb on Tl's site, with an interstitial Tl 3.56 to 3.82 Å away. At +1 that Tl has 4 I at 3.21 to 3.42 Å, 1 Tl at 3.23 Å and 3 Rb at 3.56 to 3.61 Å. No barrier between the forms was calculated, so a higher one may persist, with other levels. Once this Rb has the site of one Tl, and that atom lies about 5.5 Å away or more, the two are taken as separate defects, and aren't counted here. In PBEsol such a pair lies below the structure that is counted, by about 0.2 eV at +1, with the Tl 7.8 Å away. So there, and perhaps at other charges, the defect is only metastable. Once it has parted, its energies, levels and stable charges would be those two defects', and not these.", "Only its likeliest places were calculated, so a lower one may have been missed. At a charge of 0 it has pushed one Tl so far that it may have taken that atom's site, and left that atom as the interstitial. The two may then cost less apart. Only the nearest neighbours are listed, so longer bonds may be left out."], "on_the_method": {"known_error": "This sort of defect wasn't checked systematically, but donors' levels deeper than 0.1 eV were 0.3 eV from measured ones on average, and anion vacancies' 0.5 eV."}}, "run_times": {"this_property": ["Our DFT code, r²SCAN single point, 2 runs (10 atoms): 10 s (20 k-points) and 22 s (108 k-points) on 4 vCPUs (Intel Xeon).", "Our DFT code, r²SCAN single point with band energies (10 atoms, 20 k-points, bands at 62 k-points): 12 s on 16 vCPUs (Intel Xeon).", "Our DFT code, r²SCAN single point with band energies, 2 runs (10 atoms): 16 s (54 k-points, bands at 4 k-points) and 44 s (20 k-points, bands at 44 k-points) on 4 vCPUs (Intel Xeon).", "Our DFT code, HSE06 single point with band energies (10 atoms, 16 k-points, bands at 4 k-points): 77 s on 16 vCPUs (AMD EPYC).", "Our DFT code, r²SCAN DFPT Γ-point phonons, permittivity and Born charges with their ground state (10 atoms, 20 k-points, further k-points of its own for the field's response): 71 s on 16 vCPUs (Intel Xeon).", "pydefect, finite-size charge corrections, 22 runs: 1 to 4 s each on 4 vCPUs, summing to 52 s.", "Its runs, timed or not, include those on the perfect crystal, and the semilocal search for the defect's structures."]}}